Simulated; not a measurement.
{"formula": "Sr2InGaO5", "space_group": "Cmc2_1", "property": "relaxed structure and formation energy", "method": {"name": "r²SCAN", "program": "dft", "known_error": "On oxides and halides in our tests, it missed measured formation enthalpies by 0.07 eV per atom and volumes by 1% on average. Its competing phases and elements may have used any of our builds. Put on one zero, their energies agreed within 0.13 meV per atom in nine of ten, but about one magnetic run in fifty ended in another state."}, "notes": ["A learned potential took the relaxation's first steps, and DFT finished it. No distortion of lower symmetry was looked for, except any that an order of spins or orbitals brings, so the crystal may be unstable against one.", "The hull is built from a list of measured and predicted phases of these elements, in the same method. Most of those were relaxed by a learned potential and then loosely by DFT, which in a few left the potential's cell as it was.", "A label such as Sr1 counts that element's sites, in the structure's order.", "Our list of phases has no other structure of this formula, so none was compared.", "The gap in r²SCAN is typically 20 to 30% too narrow, by our tests."], "structure": {"cell": {"a": 3.286, "b": 14.198, "c": 10.529}, "sites": [["Sr", "4a", 0, 0.1184, 0], ["Sr", "4a", 0, 0.1324, 0.4251], ["In", "4a", 0, 0.2177, 0.7047], ["Ga", "4a", 0, 0.4948, 0.2376], ["O", "4a", 0, 0.0539, 0.6758], ["O", "4a", 0, 0.2868, 0.0685], ["O", "4a", 0, 0.2955, 0.3385], ["O", "4a", 0, 0.3764, 0.6962], ["O", "4a", 0, 0.5002, 0.9121]], "relaxed_in": "r²SCAN", "before_relaxation": {"source": "a calculated one from the Alexandria database", "space_group": "Cmc2_1", "cell": {"a": 3.331, "b": 14.371, "c": 10.675}, "sites": [["Sr", "4a", 0, 0.1186, 0], ["Sr", "4a", 0, 0.1311, 0.4298], ["In", "4a", 0, 0.2196, 0.7064], ["Ga", "4a", 0, 0.4951, 0.2382], ["O", "4a", 0, 0.0555, 0.6773], ["O", "4a", 0, 0.2863, 0.0695], ["O", "4a", 0, 0.2921, 0.3402], ["O", "4a", 0, 0.3778, 0.6911], ["O", "4a", 0, 0.4998, 0.9123]]}}, "values": {"formation_energy_eV_per_atom": -2.479, "energy_above_hull_meV_per_atom": 21, "cohesive_energy_eV_per_atom": 5.04, "band_gap_eV": 2.94, "gap_is_direct": false, "least_direct_gap_eV": 3.11, "density_g_per_cm3": 5.95, "volume_Å3_per_atom": 13.65, "magnetic_order": "none", "dimensions_of_bonding": 3, "is_polar": true, "nearest_neighbours_Å": {"Ga–O": 1.84, "In–O": 2.17, "Sr–O": 2.49}, "neighbours": {"Sr1": "8 O (7 at 2.50 to 2.66 and 1 at 3.07 Å) [1 more O at 3.53 Å]", "Sr2": "8 O (5 at 2.49 to 2.51 and 3 at 2.87 to 2.92 Å)", "In": "6 O at 2.17 to 2.35 Å [InO₆ octahedron, angles 82 to 98°]", "Ga": "4 O (1 at 1.84, 1 at 1.88 and 2 at 1.90 Å) [GaO₄ tetrahedron, angles 101 to 120°]", "O1": "2 Ga at 1.90 Å (120° apart), 1 In at 2.35 Å and 2 Sr at 2.87 and 3.07 Å", "O2 and O3": "2 In at 2.17 to 2.18 Å (98° apart) and 3 Sr at 2.49 to 2.66 Å", "O4": "1 Ga at 1.88 Å, 1 In at 2.26 Å (Ga–O–In 164°) and 4 Sr (2 at 2.64 and 2 at 2.92 Å)", "O5": "1 Ga at 1.84 Å and 4 Sr (2 at 2.50 and 2 at 2.53 Å)"}, "shortest_distances_of_other_pairs_Å": {"Sr–In": 3.18, "Sr–Ga": 3.23, "Sr–Sr": 3.29, "In–In": 3.29, "Ga–Ga": 3.29, "In–Ga": 3.45}, "lowest_mixture_of_other_formulas": [{"formula": "SrIn2O4", "space_group": "Pnma", "share_of_atoms": 0.389, "formation_energy_eV_per_atom": -2.242, "structure_is_from": "the Materials Project"}, {"formula": "Sr4Ga2O7", "space_group": "P2_1/c", "share_of_atoms": 0.361, "formation_energy_eV_per_atom": -2.713, "structure_is_by_analogy": true}, {"formula": "Sr2Ga2O5", "space_group": "Pbca", "share_of_atoms": 0.25, "formation_energy_eV_per_atom": -2.596, "structure_is_from": "the Materials Project"}], "energy_above_that_mixture_meV_per_atom": 21}, "notes_on_the_results": {"notes": ["Through its 8 O, Sr1 shares faces with 3 Sr, edges with 3 Sr, 3 In and 2 Ga, and corners with 4 Sr, 3 In and 2 Ga. Through its 8 O, Sr2 shares faces with 3 Sr and 1 In, edges with 3 Sr, 2 In and 2 Ga, and corners with 4 Sr, 2 In and 2 Ga. Through its 6 O, In shares a face with 1 Sr, edges with 5 Sr and 2 In, and corners with 5 Sr and 3 Ga. Through its 4 O, Ga shares edges with 4 Sr, and corners with 4 Sr, 3 In and 2 Ga (Ga–O–Ga 120°).", "The formation energy is relative to fcc Sr (ferromagnetic in r²SCAN, unlike the real metal; the moments lower that metal by about 8 meV per Sr atom), tetragonal In, α-Ga and O₂ molecules.", "No moments survive from a start with parallel spins.", "The band gap is indirect, from a point near k = (0.28, 0, 0) to Γ. The least direct gap lies at Γ. Here k is in the reciprocal axes of the conventional cell."]}, "run_times": {"relaxation_and_ground_state": ["The learned potential PET-MAD, first guess at the structure, which DFT may not use (18 atoms): 11 s on 4 vCPUs (AMD EPYC).", "r²SCAN single point, 2 runs (18 atoms): 35 s (81 k-points, spin-polarised) and 36 s (180 k-points) on 4 vCPUs (AMD EPYC).", "r²SCAN relaxation (18 atoms, 81 k-points, 6 steps): 13 s on 16 vCPUs (AMD EPYC).", "r²SCAN single point with band energies (18 atoms, 81 k-points, bands at 70 k-points): 14 s on 16 vCPUs (AMD EPYC).", "r²SCAN single point with band energies (18 atoms, 81 k-points, bands at 11 k-points): 31 s on 4 vCPUs (AMD EPYC).", "Together these used 15 vCPU-minutes."]}}